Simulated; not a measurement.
{"material": "amorphous As₂₆Ge₈Se₆₆", "family": "selector and phase-change alloys", "design": {"base": "Se", "second": "As", "second_percent": 26, "third": "Ge", "third_percent": 8, "fourth": null, "fourth_percent": 0}, "nominal_atomic_percent": {"As": 26.0, "Ge": 8.0, "Se": 66.0}, "method": "One cell of this glass, which learned potentials quenched from the melt and DFT then relaxed. One cell's values scatter about the glass's. The melts were cooled under a load, which was chosen to bring six trial glasses near their measured densities. So fast a quench leaves more disorder than a real glass has, and the composition may really crystallise or unmix. VASP then calculated the cells in r²SCAN+rVV10 at one k-point, without spin. A cell counts as relaxed if no force is over 0.15 eV/Å. A learned potential proposes how the ions follow a strain or a field, and directions in which it slides are pinned. That can leave one cell's modulus a fifth too high. The moduli are Voigt's averages, an upper bound. Neighbours are counted within 0.4 Å of the sum of their covalent radii but not across four-membered rings, and their means are over the atoms. The mean bond length averages each kind of bond's median. The formation energy is from the elements' crystals and molecules, whose runs had their own cutoff and k-meshes, with no correction. The electrons' responses are plain r²SCAN's. The spectrum is of independent electrons on a finer mesh, with the empty bands raised by HSE06's shift. Tauc's line is fitted where α is 100,000 to 400,000 per cm. The index is at 1550 nm, from that spectrum alone. The index leaves out the defects' absorption, below the Tauc gap or under 0.25 eV in r²SCAN. A nearly gapless cell's index can be a fifth from the others'.", "check_against_measurements": {"summary": "Against measurements on chalcogenide films and glasses, this method's mean error, and its root-mean-square error in a change, were: density 3% low and 4% (32 cases, and 1 with no value); Young's modulus 14% low and 20% (32 cases); index 7% high and 11% (18 cases); dielectric constant κ 4% high and 24% (8 cases, and 2 with no value); Tauc gap 22% low and 29% (27 cases). Over amorphous materials of all sorts, they were 1% high and 2% for 50 bond lengths, and 1% high and 13% for 53 coordination numbers. Between like materials the Tauc gap did no better than predicting no change. There were too few cases to judge dielectric constant κ. No formation energy or thermal conductivity was compared.", "properties": {"density": {"bar": "met", "least_change_taken_as_resolved": "10%"}, "Young's modulus": {"bar": "missed, with an error in a change of 20%, against a bar of 13% and 44% for predicting no change", "least_change_taken_as_resolved": "22%"}, "refractive index": {"bar": "missed, with an error in a change of 11%, against a bar of 3.5% and 22% for predicting no change", "least_change_taken_as_resolved": "13%"}, "mean bond length": {"bar": "missed, with an error in a change of 2.7% among films, against a bar of 2% and 22% for predicting no change", "least_change_taken_as_resolved": "4%"}, "mean coordination number": {"bar": "missed, with an error in a change of 13% (15% among films), against a bar of 10% and 69% for predicting no change", "least_change_taken_as_resolved": "17%"}}, "failed": {"Tauc gap, between like materials": "an error in a change of 29%, against a bar of 9% and 24% for predicting no change"}}, "atoms_in_the_cell": {"As": 26, "Ge": 8, "Se": 66}, "density_g_per_cm3": 4.238, "youngs_modulus_gpa": 11.166, "mean_coordination": 2.44, "mean_bond_length_angstrom": 2.409, "formation_energy_ev_per_atom": -0.069, "static_dielectric_constant": 9.783, "refractive_index": 2.648, "tauc_gap_ev": 1.796, "bulk_modulus_gpa": 11.001, "shear_modulus_gpa": 4.195, "electronic_dielectric_constant": 6.781, "hse06_gap_between_levels_at_gamma_ev": 1.216, "failures": [], "structure_from_the_learned_potential": {"cubic_cell_side_angstrom": 14.529, "positions_angstrom": {"As": [[13.797, 10.929, 9.076], [7.401, 14.441, 10.92], [14.023, 1.94, 2.654], [9.69, 4.796, 2.729], [5.91, 13.499, 4.322], [6.823, 12.689, 7.701], [6.632, 6.515, 1.207], [1.49, 1.498, 10.643], [4.945, 10.107, 4.96], [5.398, 2.653, 11.741], [12.282, 4.05, 8.191], [6.412, 0.988, 1.397], [7.19, 11.188, 10.713], [10.97, 12.555, 1.315], [5.401, 1.424, 8.45], [14.301, 9.84, 12.55], [7.841, 8.366, 5.37], [4.022, 7.806, 7.765], [4.009, 9.171, 1.052], [1.306, 4.951, 2.28], [9.966, 5.926, 6.386], [11.591, 6.939, 10.209], [11.188, 0.867, 5.939], [9.218, 6.036, 13.072], [9.445, 2.558, 14.292], [3.221, 1.277, 2.068]], "Ge": [[14.278, 0.097, 7.729], [1.44, 1.558, 13.828], [9.816, 13.785, 12.874], [12.167, 9.97, 2.7], [1.484, 8.562, 10.218], [5.513, 9.706, 12.849], [12.623, 11.865, 5.884], [2.548, 6.825, 4.674]], "Se": [[0.998, 8.646, 2.032], [5.221, 2.192, 3.125], [11.028, 7.544, 12.516], [7.659, 2.314, 10.927], [0.205, 7.541, 11.92], [3.002, 2.999, 0.348], [9.361, 4.415, 8.445], [2.677, 9.214, 4.606], [12.409, 4.702, 10.498], [4.538, 14.159, 0.761], [11.026, 13.221, 4.801], [6.153, 2.995, 6.811], [3.729, 5.604, 3.085], [0.416, 0.278, 1.001], [6.177, 6.766, 8.128], [1.668, 10.689, 11.269], [9.263, 6.387, 9.668], [9.669, 2.403, 2.176], [7.448, 12.046, 5.47], [4.293, 11.84, 3.461], [7.417, 1.49, 5.548], [11.195, 0.943, 13.807], [12.5, 10.41, 11.003], [0.294, 6.381, 4.026], [1.468, 2.989, 3.678], [0.239, 8.804, 8.238], [10.857, 4.461, 13.89], [9.949, 10.754, 2.606], [7.153, 10.431, 8.42], [6.652, 6.265, 5.867], [13.442, 3.806, 1.413], [7.471, 13.899, 13.292], [2.656, 0.167, 12.33], [13.234, 11.686, 1.489], [0.226, 12.924, 6.138], [6.514, 4.434, 14.468], [0.192, 3.608, 8.525], [11.979, 0.433, 8.155], [4.127, 7.915, 13.48], [9.086, 0.913, 7.135], [12.306, 6.202, 7.082], [0.037, 2.597, 12.265], [4.258, 3.174, 9.653], [0.449, 13.975, 9.883], [10.242, 4.016, 4.936], [7.272, 5.039, 3.018], [10.553, 11.693, 13.621], [5.697, 10.775, 0.405], [2.716, 6.005, 6.896], [9.796, 7.693, 4.25], [12.025, 7.757, 1.801], [4.401, 12.554, 7.869], [7.616, 13.813, 2.656], [14.004, 7.591, 0.544], [7.561, 9.099, 11.833], [4.815, 11.254, 11.198], [6.54, 9.034, 3.465], [11.701, 11.047, 7.908], [3.484, 7.319, 10.058], [8.719, 7.455, 0.46], [9.704, 13.886, 10.499], [3.753, 0.182, 7.156], [0.633, 2.104, 6.789], [5.673, 4.97, 12.284], [13.15, 9.797, 4.838], [1.958, 10.412, 0.727]]}}, "structure_relaxed_by_dft": {"cubic_cell_side_angstrom": 14.475, "positions_angstrom": {"As": [[13.758, 10.953, 9.128], [7.55, 0.021, 10.671], [13.952, 1.783, 2.601], [9.656, 4.696, 2.513], [5.962, 13.38, 4.221], [6.857, 12.634, 7.57], [6.496, 6.338, 1.228], [1.564, 1.559, 10.584], [4.882, 9.992, 4.942], [5.64, 2.623, 11.562], [12.241, 4.119, 8.107], [6.338, 0.887, 1.308], [7.001, 11.273, 10.661], [10.863, 12.476, 1.369], [5.493, 1.483, 8.279], [13.978, 9.657, 12.612], [7.495, 8.31, 5.604], [3.852, 7.748, 7.905], [3.984, 9.089, 1.161], [1.266, 4.806, 2.283], [10.399, 5.961, 6.032], [11.536, 6.953, 10.235], [11.26, 0.912, 5.881], [9.093, 5.926, 13.018], [9.471, 2.425, 14.185], [3.161, 1.174, 2.093]], "Ge": [[14.357, 0.208, 7.691], [1.512, 1.624, 13.772], [9.766, 13.606, 12.804], [12.25, 9.938, 2.711], [1.386, 8.519, 10.306], [5.467, 9.662, 12.864], [12.694, 11.893, 5.852], [2.485, 6.682, 4.762]], "Se": [[1.002, 8.498, 2.086], [5.213, 1.995, 3.148], [10.854, 7.518, 12.485], [7.926, 2.431, 10.708], [0.017, 7.384, 11.862], [3.032, 3.017, 0.458], [9.035, 5.296, 7.93], [2.62, 9.092, 4.664], [11.731, 4.561, 10.421], [4.43, 14.007, 0.722], [11.049, 13.201, 4.771], [6.273, 3.064, 6.652], [3.754, 5.388, 3.324], [0.496, 0.208, 0.909], [5.961, 6.609, 8.196], [1.459, 10.592, 11.492], [9.234, 7.13, 9.304], [9.682, 2.307, 2.156], [7.444, 11.858, 5.362], [4.275, 11.748, 3.444], [7.516, 1.504, 5.419], [11.205, 0.788, 13.74], [12.313, 10.373, 10.955], [0.252, 6.257, 4.054], [1.398, 2.843, 3.702], [0.337, 8.874, 8.223], [10.804, 4.395, 13.829], [9.991, 10.68, 2.777], [6.996, 10.403, 8.414], [6.174, 6.338, 5.867], [13.46, 3.719, 1.398], [7.426, 13.954, 13.049], [2.804, 0.316, 12.265], [13.182, 11.701, 1.463], [0.343, 12.994, 6.07], [6.541, 4.299, 14.375], [0.028, 3.632, 8.742], [12.053, 0.494, 8.102], [4.145, 7.82, 13.526], [9.156, 0.983, 7.061], [12.463, 6.415, 7.112], [0.102, 2.665, 12.214], [4.364, 3.187, 9.559], [0.553, 13.965, 9.833], [10.534, 4.01, 4.699], [7.306, 4.935, 3.042], [10.252, 11.499, 13.716], [5.731, 10.644, 0.508], [2.518, 5.963, 7.032], [9.692, 7.705, 4.61], [11.925, 7.785, 1.739], [4.433, 12.611, 7.751], [7.612, 13.642, 2.481], [13.964, 7.365, 0.609], [7.548, 9.229, 11.816], [4.645, 11.199, 11.251], [6.583, 8.905, 3.474], [11.717, 11.108, 7.86], [3.382, 7.278, 10.209], [8.533, 7.386, 0.403], [9.805, 13.663, 10.426], [3.874, 0.282, 6.94], [0.752, 2.324, 6.937], [5.593, 4.903, 12.25], [13.3, 9.814, 4.828], [1.937, 10.328, 0.829]]}}, "run_times": ["melt and quench on a learned NEP in LAMMPS, and an anneal on PET-MAD-S 1.6, 6 runs (100 atoms): 990 to 1,140 s each on 4 vCPUs (AMD EPYC).", "r²SCAN+rVV10 relaxation in VASP, 6 runs (100 atoms): 394 to 1,514 s each on 16 vCPUs (AMD EPYC, Intel Xeon).", "r²SCAN response to a field in VASP, 4 runs (100 atoms): 1,797 to 3,168 s each on 16 vCPUs (AMD EPYC).", "r²SCAN+rVV10 force constants in VASP, 4 runs (100 atoms): 465 to 967 s each on 16 vCPUs (AMD EPYC, Intel Xeon).", "r²SCAN+rVV10 elastic constants in VASP, 6 runs (100 atoms): 748 to 1,531 s each on 16 vCPUs (AMD EPYC, Intel Xeon).", "HSE06 levels in VASP, 4 runs (100 atoms): 149 to 504 s each on 16 vCPUs (AMD EPYC, Intel Xeon).", "r²SCAN optical spectrum in VASP, 4 runs (100 atoms): 494 to 640 s each on 16 vCPUs (AMD EPYC)."]}